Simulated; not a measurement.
{"material": "P4₂/nmc Nb₄O₅(100) on I4/mcm Ni₂B(101)", "family": "joints between two conductors", "design": {"substrate": "Ni2B", "film": "Nb4O5", "fit": 1}, "method": "One abrupt interface between two stoichiometric slabs in vacuum, at 0 K, with the film strained to the substrate. Indices are on the axes of each space group's standard setting. Each crystal was relaxed beforehand in r²SCAN+rVV10 in VASP. The learned potential PET-MAD ranked its faces and endings, and with D3 chose the arrangement, and but for magnetic metals and some other magnets set the film's thinning and inner displacements and each slab's far face, which DFT holds as they are. r²SCAN+rVV10 in our DFT code (PAW, 480 eV, dipole correction) relaxed up to 6 Å on each side of the interface, and the same atoms of each slab alone, for up to three pairs of endings. The values are those of the pair with the highest work of separation less the cost of its two cuts, which is the potential's less what the bare slabs gain in DFT.", "check_against_measurements": {"summary": "The works were compared with published values for 30 pairs. The 6 pairs of solid elements, whose values rest on estimated surface energies, were 0.27 J/m² off (root mean square), but the 24 of a metal on a carbide, nitride or boride, mostly measured as liquid drops and then raised by 28% (the median by which the solid metals' calculated surface energies exceed their liquids' measured surface tensions), were 1.3 J/m² too high on average, and their differences hardly beat predicting none (1.15 against 1.26 J/m²). The work functions of 41 faces, nearly all of elements, were 0.31 eV off, and 0.11 eV too low on average. Works between other compounds, and the distance, are unchecked. About a fifth of the library was added after this comparison: most of its magnets, ordered alloys and semimetals, every crystal of over 24 atoms, and those with Pr, Nd or a noble gas.", "properties": {"work of separation": {"bar": "missed, with an error in a change of 1.18 J/m², against a bar of 0.45 and 1.44 for predicting no change", "least_change_taken_as_resolved": "1.45 J/m²"}, "contact potential": {"bar": "missed, with an error in a change of 0.41 eV, against a bar of 0.30 and 0.82 for predicting no change", "least_change_taken_as_resolved": "0.45 eV"}}}, "warnings": ["Nothing tests how far the two crystals would react in time, or whether this interface could be grown. Other faces, endings or oxygen contents can give very different values."], "caution": "Some of these results are doubtful; see the notes after them.", "substrate": {"formula": "Ni2B", "space_group": "I4/mcm", "lattice_lengths_A": [4.922, 4.922, 4.195], "face": "(101)", "cells_in_the_ending": 1, "outer_planes_before_relaxing": "NiB, Ni at 0.5 Å, NiB at 1.7 Å, Ni at 2.1 Å", "on_the_relaxed_bare_face": "each element's outermost atom lies at a depth of 0.0 Å for Ni and 0.3 Å for B", "bare_work_function_eV": 4.99}, "film": {"formula": "Nb4O5", "space_group": "P4_2/nmc", "lattice_lengths_A": [6.645, 6.645, 4.8], "face": "(100)", "cells_in_the_ending": 1, "outer_planes_before_relaxing": "Nb₂O, NbO₂ at 1.4 Å, NbO₂ at 1.9 Å", "on_the_relaxed_bare_face": "each element's outermost atom lies at a depth of 0.0 Å for O and 1.2 Å for Nb", "note": "The lattice lengths are the unstrained crystal's, and the bare levels the strained film's.", "bare_work_function_eV": 4.3}, "fit": "1 cell of Nb₄O₅(100) on 2 of Ni₂B(101), with [001] along [010], in 31.8 Å² and 78 atoms; the film is strained by +2.5% and −2.7% in the plane and +0.1% along its normal", "values": {"work_of_separation_J_per_m2": 3.88, "shortest_distance_across_A": 1.89, "contact_potential_eV": -0.69}, "standard_errors": {}, "definitions": {"work_of_separation_J_per_m2": "The energy to part the interface into two relaxed slabs, with the film still strained.", "shortest_distance_across_A": "The shortest distance between an atom of the substrate and one of the film.", "contact_potential_eV": "The film's work function less the substrate's, on the bare faces that join."}, "search": ["the learned potential PET-MAD, with D3's dispersion, relaxed 48 placings of 3 pairs of endings, and has a work of separation of 4.08 J/m² for this one", "Ni₂B ends, before relaxing and in one cell of its face, in NiB, Ni at 0.5 Å, NiB at 1.7 Å, Ni at 2.1 Å", "Nb₄O₅ ends, before relaxing and in one cell of its face, in Nb₂O, NbO₂ at 1.4 Å, NbO₂ at 1.9 Å"], "other_endings": ["in the same DFT with Nb₄O₅ ending in NbO₂, NbO₂ at 0.6 Å, Nb₂O at 2.0 Å, which ranks 1.40 J/m² behind: contact potential −1.55 eV and work of separation 2.56 J/m², with a bare work function of 3.44 eV for Nb₄O₅ and O–Ni nearest across (its joined cell's furthest atom, of Ni, moved 0.24 Å)"], "bonding": "shortest distance across 1.89 Å (O–Ni, the film's atom first); contacts within 1.17 times their covalent radii and 0.7 Å of both atoms' shortest: O–Ni 3.1 per nm² at 1.89 Å, Nb–B 6.3 per nm² at 2.33–2.53 Å, Nb–Ni 22.0 per nm² at 2.53–3.07 Å", "structure": {"cell_A": [[-2.981, 3.917, 0.0], [-5.146, -3.917, 0.0], [0.0, 0.0, 38.4]], "symbols": "Ni B Ni Ni B Ni Ni B Ni Ni B Ni Ni B Ni Ni B Ni Ni B Ni Ni B Ni Ni B Ni Ni B Ni Ni B Ni Ni B Ni Ni B Ni Ni B Ni Nb O O O O Nb Nb Nb O Nb O O O O Nb Nb Nb O Nb O O O O Nb Nb Nb O Nb O O O O Nb Nb Nb O", "substrate_atoms": 42, "positions_from_the_learned_potential_A": [[-7.22, -0.37, 7.5], [-2.16, 1.46, 7.74], [-5.24, -2.01, 7.89], [-1.21, 0.1, 8.97], [-3.25, 0.63, 9.23], [-2.21, 2.43, 9.56], [-5.36, -2.03, 10.61], [-4.33, -0.2, 10.85], [-2.3, 0.29, 11.11], [-2.31, 2.38, 12.19], [-5.42, -1.03, 12.45], [-5.48, -3.13, 12.71], [-2.39, 0.22, 13.79], [-6.5, -1.86, 14.02], [-4.46, -1.35, 14.31], [-5.57, -3.2, 15.31], [-2.46, 1.22, 15.66], [-6.5, -0.9, 15.89], [-4.47, -1.42, 17.11], [-3.56, 0.44, 17.2], [-1.49, 0.89, 17.42], [-3.16, -0.37, 7.5], [-3.25, -2.46, 7.74], [-4.15, 1.91, 7.89], [-5.27, 0.1, 8.97], [-4.33, -3.29, 9.23], [-3.29, -1.48, 9.56], [-4.27, 1.89, 10.61], [-0.27, -0.2, 10.85], [-6.36, 0.29, 11.11], [-3.39, -1.54, 12.19], [-1.36, -1.03, 12.45], [-4.39, 0.79, 12.71], [-6.45, 0.23, 13.78], [-5.43, 2.05, 14.07], [-3.39, 2.54, 14.31], [-4.49, 0.72, 15.4], [-6.52, 1.23, 15.66], [-2.48, -0.87, 15.94], [-3.44, 2.49, 17.02], [-7.55, 0.37, 17.02], [-5.56, 0.86, 17.58], [-4.99, 0.06, 30.59], [-6.92, -0.26, 30.9], [-4.17, 1.83, 30.9], [-5.19, -1.94, 30.45], [-3.01, -0.28, 30.45], [-2.15, 1.66, 30.29], [-1.73, -1.05, 29.08], [-4.79, -3.38, 29.08], [-5.56, 0.8, 28.95], [-2.16, 1.67, 27.69], [-5.21, -1.96, 27.6], [-2.98, -0.27, 27.6], [-7.07, -0.25, 27.14], [-4.13, 1.97, 27.14], [-4.96, 0.01, 26.99], [-2.41, -1.13, 25.7], [-4.54, -2.73, 25.7], [-1.55, 0.87, 25.7], [-4.97, 0.03, 24.36], [-7.07, -0.28, 24.28], [-4.11, 1.97, 24.28], [-5.19, -1.97, 23.83], [-2.98, -0.31, 23.81], [-2.15, 1.65, 23.77], [-1.72, -1.12, 22.36], [-4.71, -3.4, 22.39], [-5.49, 0.75, 22.28], [-2.18, 1.7, 21.11], [-5.2, -1.87, 21.1], [-3.03, -0.24, 21.01], [-7.01, -0.27, 20.45], [-4.13, 2.0, 20.4], [-4.94, 0.06, 20.28], [-2.46, -0.99, 19.02], [-4.67, -2.76, 19.21], [-1.51, 0.86, 19.31]], "relaxed_positions_A": [[-7.22, -0.37, 7.5], [-2.16, 1.46, 7.74], [-5.24, -2.01, 7.89], [-1.21, 0.1, 8.97], [-3.25, 0.63, 9.23], [-2.21, 2.43, 9.56], [-5.36, -2.03, 10.61], [-4.33, -0.2, 10.85], [-2.3, 0.29, 11.11], [-2.31, 2.38, 12.19], [-5.42, -1.03, 12.45], [-5.48, -3.13, 12.71], [-2.39, 0.22, 13.8], [-6.5, -1.84, 14.01], [-4.46, -1.34, 14.31], [-5.57, -3.19, 15.32], [-2.47, 1.23, 15.66], [-6.51, -0.9, 15.89], [-4.49, -1.42, 17.12], [-3.57, 0.45, 17.24], [-1.51, 0.91, 17.42], [-3.16, -0.37, 7.5], [-3.25, -2.46, 7.74], [-4.15, 1.91, 7.89], [-5.27, 0.1, 8.97], [-4.33, -3.29, 9.23], [-3.29, -1.48, 9.56], [-4.27, 1.89, 10.61], [-0.27, -0.2, 10.85], [-6.36, 0.29, 11.11], [-3.39, -1.54, 12.19], [-1.36, -1.03, 12.45], [-4.39, 0.79, 12.71], [-6.45, 0.25, 13.79], [-5.43, 2.06, 14.08], [-3.4, 2.54, 14.31], [-4.49, 0.71, 15.41], [-6.51, 1.24, 15.67], [-2.49, -0.87, 15.95], [-3.44, 2.5, 17.02], [-7.56, 0.37, 17.01], [-5.58, 0.86, 17.57], [-4.97, 0.06, 30.62], [-6.9, -0.25, 30.93], [-4.15, 1.84, 30.92], [-5.17, -1.93, 30.47], [-2.99, -0.27, 30.48], [-2.12, 1.67, 30.32], [-1.7, -1.04, 29.11], [-4.77, -3.37, 29.1], [-5.53, 0.81, 28.98], [-2.13, 1.68, 27.72], [-5.18, -1.96, 27.62], [-2.96, -0.27, 27.62], [-7.05, -0.25, 27.17], [-4.11, 1.98, 27.17], [-4.94, 0.02, 27.01], [-2.39, -1.12, 25.73], [-4.52, -2.73, 25.73], [-1.53, 0.88, 25.73], [-4.94, 0.04, 24.38], [-7.04, -0.27, 24.31], [-4.09, 1.98, 24.3], [-5.16, -1.96, 23.83], [-2.97, -0.29, 23.82], [-2.12, 1.65, 23.79], [-1.69, -1.1, 22.38], [-4.71, -3.39, 22.41], [-5.45, 0.74, 22.29], [-2.16, 1.69, 21.12], [-5.2, -1.88, 21.06], [-3.01, -0.25, 21.02], [-6.99, -0.29, 20.47], [-4.1, 2.02, 20.41], [-4.92, 0.08, 20.32], [-2.46, -0.97, 19.02], [-4.65, -2.83, 19.22], [-1.49, 0.86, 19.31]], "largest_force_eV_per_A": 0.066}, "notes_on_the_results": {"warnings": ["Alone, the slab of Nb₄O₅ has rearranged, moving an atom of O by 1.4 Å. Its bare levels are that slab's, and the work is measured against it."]}, "run_times": ["structure search with the learned potential PET-MAD and D3 (78 atoms): 195 s on 16 vCPUs (AMD EPYC).", "r²SCAN+rVV10 relaxation of a slab in our DFT code, 5 runs (36 to 78 atoms): 69 to 230 s each on 16 vCPUs (Intel Xeon).", "r²SCAN+rVV10 single point of a slab in our DFT code, 5 runs (36 to 78 atoms): 52 to 200 s each on 16 vCPUs (Intel Xeon)."]}